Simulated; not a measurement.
{"formula": "Ga2SbAs", "space_group": "P-4m2", "property": "phonon-limited carrier mobility", "of": {"carriers": "electrons"}, "method": {"name": "An attempt at the Boltzmann equation with all phonons and electron–phonon matrix elements in PBEsol at the structure given", "program": "ABINIT 10.8.3"}, "notes": ["The remaining notes are on the crystal's structure and ground state.", "The ground state's two gaps alone don't show whether spin–orbit coupling has inverted the bands.", "With spin–orbit coupling a gap in r²SCAN+rVV10 is usually too narrow, unless the bands are inverted, so it needn't be nearer the real one than the gap without."], "caution": "Some of these results are doubtful; see the notes after them.", "structure": {"cell": {"a": 4.157, "c": 5.88}, "sites": [["Ga", "2g", 0, 0.5, 0.2672], ["Sb", "1a", 0, 0, 0], ["As", "1c", 0.5, 0.5, 0.5]], "relaxed_in": "r²SCAN+rVV10", "starting_structure": "an ordered model of a disordered alloy, made by putting other elements into a structure from the Materials Project or the Crystallography Open Database and relaxing it with the learned potential PET-OMat"}, "values": {"drift_mobility_300K_cm2_per_V_s": null}, "ground_state": {"method": "r²SCAN+rVV10", "program": "our DFT code", "energy_above_hull_meV_per_atom": 35, "magnetic_order": "none"}, "notes_on_the_results": {"notes": ["No value is given, since we calculate the scattering in PBEsol, in which this crystal's valence and conduction bands overlap or lie under 0.1 eV apart, or else meet once spin–orbit coupling is added.", "The remaining notes are on the crystal's structure and ground state.", "In r²SCAN+rVV10, a gap as narrow as this crystal's is often half the real one, or less."], "on_the_method": {"known_error": "It leaves out defects, dopants, polarons and two-phonon scattering, and our tests, in which ten mobilities came out 0.7 to 3.2 times those measured, had no run that failed a check, as this one did."}}, "run_times": {"this_property": ["ABINIT, PBEsol search for band valleys with its ground state (4 atoms): 83 s on 32 vCPUs (Intel Xeon)."]}}